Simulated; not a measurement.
{"formula": "La3MnIn3Ge2", "space_group": "P-62m", "property": "magnetic ground state among collinear orders", "method": {"name": "r²SCAN", "program": "dft", "known_error": "On metals of V to Ni other than oxides and halides in our tests, it told rightly whether a magnet has a net moment or is an antiferromagnet in 82 of 96, made strong magnets' net moments 14% too large on average, and gave moments to 13 of 22 that have no magnetic order. Its competing phases and elements may have used any of our builds. Put on one zero, their energies agreed within 0.13 meV per atom in nine of ten, but about one magnetic run in fifty ended in another state."}, "notes": ["The moments are spins alone, and a site's is that within a sphere whose radius is about 0.4 of its atom's shortest bond.", "Plain r²SCAN's moments in the antiferromagnetic metals that we tested were about right where the measured ones are large, but 1 to 2 μB too high where those are about 2 μB or less. Plain r²SCAN also gives moments, small or large, to many metals that have no magnetic order."], "caution": "Some of these results are doubtful; see the notes after them.", "values": {"magnetic_order": "antiferromagnetic", "kind_of_order_is_decided_in_this_method": true, "net_moment_μB_per_formula_unit": 0.0, "site_moments_μB": {"Mn": [3.93, -3.93]}, "list_of_orders": [{"order": "the ground state's order (spins opposed in all of the Mn–Mn pairs at 4.51 Å and none at 7.62 Å)", "energy_meV_per_magnetic_atom": -128}, {"order": "spins opposed in all of the Mn–Mn pairs at 4.51 Å and 2/3 at 7.62 Å", "energy_meV_per_magnetic_atom": -104}, {"order": "parallel spins", "energy_meV_per_magnetic_atom": 0}, {"order": "spins opposed in none of the Mn–Mn pairs at 4.51 Å and 2/3 at 7.62 Å", "energy_meV_per_magnetic_atom": 10.9}]}, "structure": {"cell": {"a": 7.649, "c": 4.473}, "sites": [["La", "3f", 0.4093, 0, 0], ["Mn", "1a", 0, 0, 0], ["In", "3g", 0.7586, 0, 0.5], ["Ge", "2d", "1/3", "2/3", 0.5]], "relaxed_in": "r²SCAN", "starting_structure": "a calculated one from the Alexandria database"}, "ground_state": {"method": "r²SCAN", "program": "dft", "energy_above_hull_meV_per_atom": 24}, "notes_on_the_results": {"notes": ["By their coarse meshes of k-points, the list's energies can be several meV off.", "Spins are opposed in all of the Mn–Mn pairs at 4.47 Å. The spins form alternating (001) layers, 4.5 Å apart.", "This is the lowest state found from four collinear starts. The list's distances and energies, per Mn, are from rougher runs with fewer k-points, on the structure relaxed from parallel spins. With the two compared states relaxed and with the full k-points, this state lies 131 meV per Mn below parallel spins."]}}